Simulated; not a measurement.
{"formula": "Ba3IrC4", "space_group": "C2/m", "property": "electric field gradients and quadrupole couplings", "method": {"name": "r²SCAN", "program": "dft", "known_error": "These runs use's own PAW data, which differ from the ground state's."}, "notes": ["The gradients are for atoms at rest. Vzz is the tensor's principal value of largest size. A coupling is the size of eQVzz/h, for the isotope's tabulated quadrupole moment Q (Stone, IAEA, INDC(NDS)-0833, 2021). A site's number counts its element's sites in the structure's order.", "Spin–orbit coupling is left out, which can move the gradients at and beside Ir. In our tests it moved some heavy elements' by next to nothing, and Bi's in Bi₂Se₃ by over half."], "values": {"sites": {"Ba1": {"Vzz_1e21_V_per_m2": 26.2, "asymmetry": 0.13, "isotope": "137Ba", "quadrupole_coupling_size_MHz": 149, "highest_NQR_line_MHz": 74.9}, "Ba2": {"Vzz_1e21_V_per_m2": -8.8, "asymmetry": 0.63, "isotope": "137Ba", "quadrupole_coupling_size_MHz": 50.2, "highest_NQR_line_MHz": 26.7}, "Ir": {"Vzz_1e21_V_per_m2": -77.7, "asymmetry": 0.09, "Vzz_axis": "towards a neighbouring C", "isotope": "191Ir", "quadrupole_coupling_size_MHz": 1534, "highest_NQR_line_MHz": 768}, "C1": {"Vzz_1e21_V_per_m2": -5.15, "asymmetry": 0.04}, "C2": {"Vzz_1e21_V_per_m2": -5.45, "asymmetry": 0.04}}}, "structure": {"cell": {"a": 17.147, "b": 4.154, "c": 5.01, "beta": 100.4}, "sites": [["Ba", "2a", 0, 0, 0], ["Ba", "4i", 0.1689, 0, 0.706], ["Ir", "2d", 0, 0.5, 0.5], ["C", "4i", 0.3418, 0, 0.7746], ["C", "4i", 0.404, 0, 0.6637]], "relaxed_in": "r²SCAN", "starting_structure": "a calculated one from the Alexandria database"}, "ground_state": {"method": "r²SCAN", "program": "dft", "energy_above_hull_meV_per_atom": 0, "magnetic_order": "none"}, "notes_on_the_results": {"notes": ["By Löwdin's projections in the DFT code, Ir's d orbitals hold 8.02 electrons, and dxy + dx²−y² − (dxz + dyz)/2 − dz² is +0.66, with z along the axis of Vzz. These counts move charge from anions to cations, so they compare only between sites with like neighbours, and to about 0.03 electron. A positive imbalance makes Vzz more positive, but uneven p orbitals, which aren't counted, often outweigh it.", "The gradient at Ir is less sure than the known error says.", "At Ba1, Ba2, C1 and C2, a coarser mesh of k-points may change the gradient by up to a quarter, or by 0.04 × 10²¹ V/m² where it is small."]}, "run_times": {"this_property": ["r²SCAN single point with electric field gradients (8 atoms, 2,240 k-points): 1.8 min on 4 vCPUs (Intel Xeon).", "r²SCAN single point with electric field gradients on a coarser k-mesh as a check (8 atoms, 1,080 k-points): 1.8 min on 4 vCPUs (Intel Xeon).", "r²SCAN single point (8 atoms, 576 k-points): 10 s on 16 vCPUs (AMD EPYC).", "Together these used 17 vCPU-minutes."]}}